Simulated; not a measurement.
{"formula": "EuAuIn2", "space_group": "Cmcm", "property": "Mössbauer parameters", "of": {"nucleus": "197Au"}, "method": {"name": "r²SCAN", "program": "dft", "known_error": "Those of linear gold(I) were 11 to 38% too small, and those of square-planar gold(III) up to 1.9 mm/s off, most of all where the measured one is near zero. These runs use the DFT code's usual PAW data, as the ground state did."}, "notes": ["The hyperfine field rests on the calculated magnetic order, leaves out its orbital and dipolar parts, which can be as large, and isn't given as a value. It has hardly been tested at this nucleus, and may be several times off.", "Spin–orbit coupling is left out, which can move the gradients at and beside Eu, Au and In. In our tests it moved some heavy elements' by next to nothing, and Bi's in Bi₂Se₃ by over half.", "The gradients are those of the magnetic state, whose order, uneven filling of the orbitals or slight distortion can give a site a gradient or an asymmetry that the structure's symmetry forbids.", "Where the asymmetry is near 1, the signs and Vzz's axis say little.", "The line was fitted to shifts from −1.47 to +2.45 mm/s, so one outside that range may be further off.", "The remaining notes are on the crystal's structure and ground state.", "r²SCAN puts Eu's filled 4f levels too high, which narrows the gap of a compound of divalent Eu or closes it, and its volume can be 5% too small.", "r²SCAN can choose the wrong magnetic order in a metal."], "caution": "The crystal's structure or ground state is in some doubt; see the notes after the results.", "structure": {"cell": {"a": 4.683, "b": 11.093, "c": 7.542}, "sites": [["Eu", "4c", 0, 0.077, 0.25], ["Au", "4c", 0, 0.7903, 0.25], ["In", "8f", 0, 0.3647, 0.0516]], "relaxed_in": "r²SCAN", "starting_structure": "a measured one from the Crystallography Open Database"}, "values": {"sites": {"Au": {"isomer_shift_mm_per_s": null, "quadrupole_splitting_mm_per_s": -0.62, "Vzz_1e21_V_per_m2": -5.16, "asymmetry": 0.93, "Vzz_axis": "along a", "contact_hyperfine_field_T": null}}}, "ground_state": {"method": "r²SCAN", "program": "dft", "energy_above_hull_meV_per_atom": 0, "magnetic_order": "ferromagnetic", "kind_of_order_is_decided_in_this_method": false}, "notes_on_the_results": {"notes": ["The parameters are for atoms at rest. Velocities are for the γ ray of 77.3 keV. The splitting has the sign of eQVzz, for the ground level's tabulated quadrupole moment Q of +547 mb (Stone, IAEA, INDC(NDS)-0833, 2021).", "At Au the isomer shift comes out as +3.36 mm/s.", "At Au the calculation gives a contact hyperfine field of −38.7 T, counted as positive along the crystal's net spin moment.", "By Löwdin's projections in the DFT code, Au's d orbitals hold 9.58 electrons, and dxy + dx²−y² − (dxz + dyz)/2 − dz² is 0.00, with z along the axis of Vzz. These counts move charge from anions to cations, so they compare only between sites with like neighbours, and to about 0.03 electron. A positive imbalance makes Vzz more positive, but uneven p orbitals, which aren't counted, often outweigh it.", "The isomer shift is against a source in Pt, from the density at the nucleus by a straight line that is fitted to the measured shifts of 12 sites. It misses those by nearly a fifth of their range, so the shift isn't given as a value.", "The remaining notes are on the crystal's structure and ground state.", "The magnetic order is undecided, since the lowest states are too close to rank with confidence.", "Spin–orbit coupling takes the ground state's density of states at the Fermi level from 0.47 to 0.79 per eV per atom. So large a change may come from a sharp peak, and is then unreliable."]}, "run_times": {"this_property": ["r²SCAN single point with electric field gradients (8 atoms, 2,160 k-points, spin-polarised): 2.1 min on 16 vCPUs (Intel Xeon).", "r²SCAN single point with electric field gradients on a coarser k-mesh as a check, 3 runs (8 atoms, 960 k-points, spin-polarised): 55 s to 1.9 min each on 16 vCPUs (Intel Xeon), summing to 4.0 min.", "r²SCAN search for the lowest filling of the orbitals with electric field gradients on a coarser k-mesh as a check (8 atoms, 960 k-points, spin-polarised): 67 s on 16 vCPUs (Intel Xeon).", "r²SCAN single point (8 atoms, 540 k-points, spin-polarised): 42 s on 16 vCPUs (AMD EPYC).", "Together these used 2.1 vCPU-hours."]}}